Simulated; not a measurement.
{"formula": "LaIrP2", "space_group": "R-3m", "property": "optical response and colour of a metal", "method": {"name": "r²SCAN", "program": "dft", "known_error": "In our tests on 21 metals, its reflectance near 633 nm missed the measured one by 4 percentage points in the median, but by 19 to 28 in copper, TiN and AuAl₂, and in an earlier test by 38 in VN."}, "notes": ["The spectrum is that of independent particles, without local fields or spin–orbit coupling. The free electrons' damping isn't calculated, but taken as 0.1 eV. The transitions between bands are smeared by 0.1 eV, and their lifetimes, which would smooth peaks and dips, are left out.", "A reflectance is a flat surface's at normal incidence, and the colour is that of its mirror reflection in daylight. They and ε are means over polarisations. The film is free-standing and has that mean ε, and the sunlight is AM1.5G. The sphere is far smaller than the wavelength, and a value for a range is a mean over photon energy.", "r²SCAN misplaces the f levels of La, so the transitions from or to them are unreliable."], "caution": "Some of these results are doubtful; see the notes after them.", "structure": {"cell": {"a": 3.925, "c": 16.82}, "sites": [["La", "3a", 0, 0, 0], ["Ir", "3b", 0, 0, 0.5], ["P", "6c", 0, 0, 0.2242]], "relaxed_in": "r²SCAN", "starting_structure": "a calculated one from the Alexandria database"}, "values": {"unscreened_plasma_energy_of_free_electrons_eV": null, "polarisation_of_plasmon_and_onset": "none, as they are those of the mean ε", "lowest_plasmon_eV": null, "interband_onset_eV": 0.37, "reflectance_percent": {"450 nm": 46, "550 nm": 45, "633 nm": 48, "650 nm": 49}, "permittivity_at_633_nm": {"ε1": 9.5, "ε2": 19}, "interband_ε2": {"0.5 eV": 8.2, "0.75 eV": 16, "1 eV": 22, "1.25 eV": 18, "1.5 eV": 24, "2 eV": 19, "3 eV": 16, "5 eV": 11}, "colour_CIELAB": {"L*": 73, "a*": 2, "b*": 1, "C*": 2}, "sunlight_absorbed_by_an_opaque_piece_percent": 51, "daylight_through_a_10_nm_film_percent": 25, "width_of_hyperbolic_range_eV": 0.0, "absorption_of_a_small_sphere_in_water_um2_per_um3": {"400 to 700 nm": 10, "700 to 1350 nm": 2.9}, "mean_interband_ε2_from_800_to_2500_nm": 19}, "ground_state": {"method": "r²SCAN", "program": "dft", "energy_above_hull_meV_per_atom": 78, "magnetic_order": "none"}, "notes_on_the_results": {"notes": ["In this method it is a semimetal, whose few free carriers depend on how the Fermi level is smeared. Their plasma energy comes out about 0.3 eV (0.3 across c and 0.2 along c), which is too rough to count as a value, and the plasmon gets none either.", "Up to 8 eV, the mean ε₂ of the transitions between bands has local peaks of 24 at 1.6 eV and 12 at 6.8 eV. It first reaches 1 at 0.37 eV.", "At 633 nm, depending on the polarisation, it reflects 51% across c and 43% along c, a contrast of 8 points.", "The absorption of a small sphere of it in water has no strong, clear peak between 0.5 and 5 eV, but rises to 45 μm² per μm³ by 5 eV. The sphere's plasmon needs ε₁ near −3.5 and a small ε₂.", "From 4.67 eV to 5.17 eV, ε₁ is negative for one polarisation and positive for another, and that is the widest of several such stretches. But to count as hyperbolic it has to be larger in size than ε₂ in both, and no such range is 0.05 eV wide. Within that stretch it comes nearest at 5.04 eV, where ε is −0.37 + 9.6i across c and 2.2 + 11i along c.", "The remaining notes are on the crystal's structure and ground state.", "The ground state's bands, in r²SCAN, touch or overlap only slightly, and that functional can close a real gap."]}, "run_times": {"this_property": ["r²SCAN single point with independent-particle optics (4 atoms, 864 k-points, 60 bands, k·p interpolation between the k-points): 29 s on 4 vCPUs (AMD EPYC)."]}}